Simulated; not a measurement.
{"formula": "Ag2MgSiSe4", "space_group": "I-42m", "property": "Bader charges", "method": {"name": "r²SCAN+rVV10, with Bader's analysis of the density", "program": "our DFT code", "known_error": "In our tests on over 100 crystals, our DFT code's and VASP's mean charges of an element differed by 0.01 e in the median, and by about 0.3 e at most, in perchlorates, where our DFT code's match a calculation with all the electrons."}, "notes": ["A Bader charge is not an oxidation state: in a salt it's usually smaller, and in an alloy it also counts how the atoms share the space.", "Our own script averages the atoms' charges, and gives any maximum of the density on a bond between two like atoms of a non-metal or metalloid to those atoms.", "The remaining notes are on the crystal's structure and ground state.", "r²SCAN+rVV10 puts Cu's and Ag's filled d levels too high, so such a compound's gap is typically 0.6 to 1.1 eV too narrow, and can close."], "structure": {"cell": {"a": 5.743, "c": 12.034}, "sites": [["Ag", "4d", 0, 0.5, 0.25], ["Mg", "2a", 0, 0, 0], ["Si", "2b", 0, 0, 0.5], ["Se", "8i", 0.2267, 0.2267, 0.3874]], "relaxed_in": "r²SCAN+rVV10", "starting_structure": "a calculated one, made by putting other elements into a structure from the Materials Project or the Crystallography Open Database and relaxing it with the learned potential PET-OMat"}, "values": {"mean_charges_e": {"Ag": 0.32, "Mg": 1.65, "Si": 2.21, "Se": -1.13}, "mean_basin_volumes_Å3": {"Ag": 23.4, "Mg": 7.2, "Si": 8.7, "Se": 33.9}}, "ground_state": {"method": "r²SCAN+rVV10", "program": "our DFT code", "energy_above_hull_meV_per_atom": 55, "magnetic_order": "none"}, "run_times": {"this_property": ["Our DFT code, r²SCAN+rVV10 single point with Bader charges (8 atoms, 200 k-points): 23 s on 4 vCPUs (AMD EPYC)."]}}